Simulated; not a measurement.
{"series": "Capture at the levels of Ga_Al–Ge_Al in wurtzite AlN", "what_changes": "the charge", "about": "These values are gathered from the members' own records, and the series may have further members that aren't given here. A pair of members is compared in the methods that have both. The methods disagree on it if two put it in opposite orders, each by more than any stated margin, and it's otherwise too close to tell if one is within that margin. Signs are counted likewise. A percentage is null where the mean size is within the margin. Agreement between methods doesn't show that they're right.", "quantities": [{"quantity": "the level above the valence band, in eV", "methods_and_checks": ["DFT, in supercells of 120 to 224 sites, with the screened hybrid HSE06, r²SCAN with 1/ε∞ of exact exchange (DD-r²SCAN), the middle-range hybrid HISS and plain r²SCAN. Each has its own band edges and its own curves, along the line between the two charges' minima. A small v is a vacancy. HSE06's levels passed their lab check, missing 55 measured ones, mostly in Si, Ge and GaN, by 0.13 eV on average (10% of the gap), while HISS's and r²SCAN's failed it. HSE06's differences within a host missed by 0.14 eV, nearly their own mean size, its only three in oxides were about 0.4 eV too shallow, and no gate oxide or silicon nitride was checked."], "members": [{"member": "(+1/0)", "note": "0 is never the stable charge.", "HSE06": 5.21, "DD-r²SCAN": 5.76, "HISS": 5.9, "r²SCAN": 4.53}, {"member": "(0/-1)", "note": "0 is never the stable charge. Its own record has further notes.", "HSE06": 4.27, "DD-r²SCAN": 4.83, "HISS": 4.75, "r²SCAN": 3.74}], "agreement": {"margin": 0.03, "all methods": {"on_each_member's_sign": {"agree": 2, "disagree": 0}, "on_each_pair's_order": {"disagree": 0}}, "DD-r²SCAN against HSE06": {"on_each_member's_sign": {"agree": 2, "disagree": 0}, "on_each_pair's_order": {"disagree": 0}, "mean_difference": 0.555, "mean_absolute_difference_as_percent_of_the_mean_size": 11.7, "mean_absolute_difference_in_changes_between_members_as_percent_of_their_mean_size": 1.1}, "HISS against HSE06": {"on_each_member's_sign": {"agree": 2, "disagree": 0}, "on_each_pair's_order": {"disagree": 0}, "mean_difference": 0.585, "mean_absolute_difference_as_percent_of_the_mean_size": 12.3, "mean_absolute_difference_in_changes_between_members_as_percent_of_their_mean_size": 22.3}, "r²SCAN against HSE06": {"on_each_member's_sign": {"agree": 2, "disagree": 0}, "on_each_pair's_order": {"disagree": 0}, "mean_difference": -0.605, "mean_absolute_difference_as_percent_of_the_mean_size": 12.8, "mean_absolute_difference_in_changes_between_members_as_percent_of_their_mean_size": 16.0}}}, {"quantity": "the mean of the two charges' relaxation energies, in eV", "methods_and_checks": ["DFT, in supercells of 120 to 224 sites, with the screened hybrid HSE06, r²SCAN with 1/ε∞ of exact exchange (DD-r²SCAN), the middle-range hybrid HISS and plain r²SCAN. Each has its own band edges and its own curves, along the line between the two charges' minima. A small v is a vacancy. These missed their lab check: 20 in HSE06, mostly in GaN, were too large by 0.17 eV on average (53% of their mean), as an offset and not a factor, though changes within a host were good to 28%."], "members": [{"member": "(+1/0)", "note": "0 is never the stable charge. HSE06's, DD-r²SCAN's, HISS's and r²SCAN's rest on an extended curve.", "HSE06": 1.38, "DD-r²SCAN": 1.57, "HISS": 1.61, "r²SCAN": 1.36}, {"member": "(0/-1)", "note": "0 is never the stable charge. Its own record has further notes.", "HSE06": 1.55, "DD-r²SCAN": 1.66, "HISS": 1.74, "r²SCAN": 1.46}], "agreement": {"margin": 0.03, "all methods": {"on_each_member's_sign": {"agree": 2, "disagree": 0}, "on_each_pair's_order": {"disagree": 0}}, "DD-r²SCAN against HSE06": {"on_each_member's_sign": {"agree": 2, "disagree": 0}, "on_each_pair's_order": {"disagree": 0}, "mean_difference": 0.15, "mean_absolute_difference_as_percent_of_the_mean_size": 10.2, "mean_absolute_difference_in_changes_between_members_as_percent_of_their_mean_size": 47.1}, "HISS against HSE06": {"on_each_member's_sign": {"agree": 2, "disagree": 0}, "on_each_pair's_order": {"disagree": 0}, "mean_difference": 0.21, "mean_absolute_difference_as_percent_of_the_mean_size": 14.3, "mean_absolute_difference_in_changes_between_members_as_percent_of_their_mean_size": 23.5}, "r²SCAN against HSE06": {"on_each_member's_sign": {"agree": 2, "disagree": 0}, "on_each_pair's_order": {"disagree": 0}, "mean_difference": -0.055, "mean_absolute_difference_as_percent_of_the_mean_size": 3.8, "mean_absolute_difference_in_changes_between_members_as_percent_of_their_mean_size": 41.2}}}, {"quantity": "the classical barrier to capturing an electron, in eV, where the level is in the gap and the curves give one under 2.5", "methods_and_checks": ["DFT, in supercells of 120 to 224 sites, with the screened hybrid HSE06, r²SCAN with 1/ε∞ of exact exchange (DD-r²SCAN), the middle-range hybrid HISS and plain r²SCAN. Each has its own band edges and its own curves, along the line between the two charges' minima. A small v is a vacancy. These missed their lab check: half of 16 in HSE06 were 0.12 to 2.3 eV where the measured activation energy is under 0.09, so a high one doesn't show that the real capture is slow."], "members": [{"member": "(+1/0)", "note": "0 is never the stable charge. HSE06's, DD-r²SCAN's, HISS's and r²SCAN's rest on an extended curve.", "DD-r²SCAN": 0.06}, {"member": "(0/-1)", "note": "0 is never the stable charge. Its own record has further notes.", "HSE06": 0.06, "DD-r²SCAN": 0.0, "HISS": 0.02, "r²SCAN": 0.07}]}]}